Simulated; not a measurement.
{"property": "hyperfine couplings of a paramagnetic defect, as ESR and ENDOR would see them", "host": "bixbyite In₂O₃", "formula": "In2O3", "defect": "Mo on a site of In next to Zn on a site of In", "symbol": "Mo_In–Zn_In", "charge": 1, "spin_S": "1/2", "method": "HSE06 in the plane-wave PAW program VASP 6.6.1 (a patched build), in a supercell at a fixed spin. The starting structure and the spin came from an earlier search over sites, shapes and spins, in r²SCAN and HSE06 in our DFT code.", "no_result": "Its calculation didn't finish. So it has no couplings here, which says nothing of the real defect's.", "run_times": ["an HSE06 relaxation and hyperfine couplings in VASP, with no result as it passed its time limit: 60,004 s on 32 vCPUs (AMD EPYC)."]}